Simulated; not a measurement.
{"material": "amorphous SiO₂/largely crystalline HfO₂ with an oxide layer of 50% Ag and 50% V", "family": "dipole layers between amorphous silica and largely crystalline hafnia", "design": {"dopant": "Ag", "codopant": "V", "share": 50}, "added_cations_1e14_per_cm2": {"Ag": 3.63, "V": 3.63}, "method": "Learned potentials made this structure. NEP89 quenched the two films, and PET-MAD relaxed them, and then, with every mass set to 25 u, melted the middle of the stack at 5000 K, held it at 3200 K for 4.5 ps, cooled it to 1400 K in 9 ps and then to 100 K, and relaxed it. r²SCAN at 500 eV (PAW, Γ point, dipole correction) then relaxed it for up to 12 steps, towards 0.12 eV/Å. Atoms tagged 0 stayed where the potentials put them, and those tagged 2 moved as one body. The undoped stacks' and crystalline oxides' values were calculated beforehand in the DFT code, with the same PAW files. A threshold shift is the vacuum step of a blank, which is the same stack with a layer of HfO₂, less this stack's.", "check_against_measurements": "This method missed its check: for six elements, differences between mean shifts were 0.32 V off, where 0.25 was allowed and predicting no change gives 0.44. That supports a large change's direction, and not its size. The other quantities are unchecked. No measured shift was compared for Ag. No measured shift was compared for V.", "limits": "There is no silicon channel, gate metal or fixed charge, and the layer was put at the interface by hand. The potentials have no explicit long-range electrostatics. PET-MAD's energies favour large dipoles more than r²SCAN's do, so it probably exaggerates differences between layers. The slab's free faces can set its gap. The melt's height is fixed by an assumed volume for each oxide, which the added thickness mostly repeats.", "note": "This is one small glass. Its step scatters from glass to glass by 0.6 to 1.2 V, depending on the layer, so only the mean of many is a prediction. A state's shares are as the DFT code divides it among the atoms, and another division would give other shares.", "zero_of_the_shifts": "The blank only adds HfO₂ to HfO₂, which should shift nothing, yet its vacuum step lies 0.26 ± 0.05 V from that of the stack with no layer, for an unknown cause. So the zero of these shifts is unsure by about that much, and those from the blank were mostly more negative than the measured ones.", "threshold_shift_of_all_cells_V": {"mean": -0.588, "standard_error": 0.077, "cells": 123, "mean_from_the_stack_with_no_layer": -0.32}, "r2SCAN": {"vacuum_step_hafnia_less_silica_eV": -0.917, "slab_gap_eV": 2.139, "highest_filled_state_shares": {"O": 0.38, "Si": 0.0, "Hf": 0.01, "V": 0.04, "Ag": 0.57}, "lowest_empty_state_shares": {"O": 0.24, "Si": 0.0, "Hf": 0.02, "V": 0.71, "Ag": 0.03}, "threshold_shift_V": -0.873, "largest_force_left_eV_per_angstrom": 0.204, "dopants": {"Ag": {"effective_coordination_number": 2.96, "oxygen_bond_angstrom": 2.248, "share_of_its_oxygens_on_Si": 0.17, "share_of_its_oxygens_on_Hf": 0.58}, "V": {"effective_coordination_number": 3.77, "oxygen_bond_angstrom": 1.714, "share_of_its_oxygens_on_Si": 0.07, "share_of_its_oxygens_on_Hf": 0.57}}, "Si_O_Si_bridges": 47, "oxygens_on_one_Si": 2, "O_O_bonds": 0}, "structure_from_the_learned_potentials": {"cell_angstrom": [10.5, 10.5, 29.0], "elements": "O O Si O Si O Si O O O O Si O Si O O Si O O O O O O Si O O O O Si O O O Si Si Si O O Si O O Si O Si O O Si Si O O Si O Si Si O Si Si O O O O O O O O O O O Si O O Si Si Hf O O Hf O Hf Hf O O O O O O Hf O Hf O O O O O Hf Hf O Hf Hf O O Hf Hf O O Hf Hf Hf O O Hf O Hf O O O O O O Hf Hf O O O Hf O Hf O O O O O O O O O O O O Hf O O O Hf Hf O O O V O O Ag O Ag O O O O V O V V Ag O Ag", "tags": "11100011000100101010111111001111011110100100110001010000101110011011010122222211221222221121222212211121121121211122221212121121112111112112112111111111111111111111", "positions_angstrom": [[7.007, 2.704, 10.267], [3.42, 5.792, 9.704], [0.164, 5.619, 11.845], [10.055, 2.446, 8.872], [4.059, 4.326, 5.922], [10.076, 6.903, 7.714], [2.491, 6.749, 10.587], [6.267, 3.722, 18.061], [9.13, 8.247, 5.835], [6.52, 6.773, 7.677], [8.006, 0.011, 5.767], [4.433, 8.858, 10.443], [5.602, 4.932, 5.856], [1.937, 6.441, 5.614], [1.357, 7.426, 9.637], [5.473, 0.71, 6.504], [6.457, 5.481, 11.9], [7.048, 4.171, 7.909], [7.419, 6.781, 12.177], [9.766, 10.467, 7.62], [8.987, 0.38, 10.067], [5.621, 7.991, 9.85], [3.77, 9.577, 9.15], [3.093, 0.546, 9.216], [4.776, 3.64, 9.354], [9.872, 7.001, 11.557], [3.003, 5.303, 5.076], [2.064, 6.485, 7.239], [8.995, 0.197, 11.663], [7.012, 4.019, 12.522], [1.945, 3.647, 9.279], [5.02, 5.908, 12.446], [3.913, 1.186, 6.348], [8.439, 7.706, 11.312], [6.367, 3.928, 9.391], [4.902, 9.922, 11.595], [1.756, 5.931, 11.746], [9.46, 9.825, 6.13], [6.57, 5.27, 10.281], [7.665, 1.368, 7.962], [1.809, 9.397, 5.871], [8.103, 7.807, 9.71], [6.841, 5.403, 6.853], [6.835, 9.361, 7.88], [8.419, 9.207, 11.972], [0.503, 3.278, 9.954], [6.793, 7.977, 8.736], [0.389, 10.054, 5.346], [3.007, 0.001, 5.639], [4.298, 0.945, 11.737], [3.948, 2.685, 5.63], [3.382, 4.36, 8.969], [1.074, 7.456, 8.074], [0.328, 6.162, 5.309], [9.141, 1.09, 8.636], [9.542, 6.713, 6.187], [2.769, 0.868, 12.381], [3.537, 4.511, 7.403], [4.017, 1.416, 10.22], [5.435, 1.909, 12.351], [10.274, 4.588, 10.614], [3.166, 1.264, 7.794], [1.465, 8.93, 7.434], [0.862, 2.446, 11.299], [3.355, 7.95, 11.219], [2.218, 7.992, 5.109], [0.068, 0.193, 12.173], [6.908, 2.505, 11.892], [8.254, 5.712, 6.074], [1.662, 0.381, 9.985], [6.946, 0.243, 7.01], [1.361, 0.93, 11.511], [9.786, 8.73, 23.487], [2.782, 2.233, 21.918], [8.031, 4.637, 23.913], [8.035, 0.823, 22.398], [9.78, 2.235, 21.915], [4.533, 0.823, 22.401], [4.436, 5.12, 18.463], [8.117, 1.087, 20.233], [2.783, 7.481, 21.901], [1.034, 9.875, 23.919], [8.021, 8.854, 20.05], [8.037, 9.879, 23.919], [9.784, 4.954, 22.099], [6.285, 8.732, 23.491], [6.283, 10.208, 22.109], [1.036, 6.069, 22.381], [7.961, 3.643, 19.963], [4.557, 3.636, 19.88], [4.531, 9.879, 23.924], [1.069, 8.866, 19.942], [9.789, 7.481, 21.899], [2.785, 3.486, 23.499], [6.284, 3.49, 23.495], [8.032, 2.193, 23.87], [2.741, 2.488, 19.766], [9.782, 3.488, 23.497], [9.786, 10.208, 22.103], [6.285, 9.134, 18.293], [4.602, 10.361, 18.555], [8.082, 5.138, 18.543], [4.535, 2.191, 23.875], [1.798, 6.852, 15.241], [6.276, 7.743, 19.781], [1.034, 0.822, 22.397], [9.787, 2.456, 19.781], [1.091, 6.326, 20.169], [1.034, 7.433, 23.857], [9.767, 7.762, 19.779], [1.034, 4.631, 23.915], [0.932, 5.06, 18.497], [6.256, 6.259, 18.381], [4.529, 8.865, 20.063], [6.284, 4.955, 22.093], [8.037, 7.439, 23.852], [6.279, 2.234, 21.914], [2.786, 4.952, 22.101], [2.807, 7.736, 19.784], [8.035, 6.072, 22.379], [2.705, 6.576, 17.979], [4.536, 4.636, 23.915], [8.062, 6.339, 20.234], [2.784, 8.73, 23.489], [1.005, 3.62, 20.005], [8.007, 10.314, 18.557], [1.03, 2.188, 23.872], [4.378, 6.312, 20.158], [3.777, 8.413, 15.635], [2.71, 3.978, 18.225], [6.286, 7.484, 21.9], [6.13, 10.236, 14.244], [9.642, 6.802, 15.377], [6.386, 2.4, 15.469], [1.026, 1.075, 20.232], [0.707, 4.715, 16.299], [4.538, 7.438, 23.852], [4.802, 4.82, 16.335], [6.276, 2.479, 19.855], [2.784, 10.206, 22.105], [9.73, 9.166, 18.254], [4.485, 1.11, 20.234], [4.534, 6.07, 22.38], [1.026, 10.274, 18.471], [7.663, 4.848, 16.284], [0.034, 5.124, 13.389], [2.935, 9.078, 18.176], [0.4, 5.837, 15.03], [6.327, 1.14, 18.422], [9.738, 6.389, 18.29], [5.182, 8.21, 13.604], [8.075, 1.414, 12.292], [0.942, 2.509, 16.91], [7.752, 10.458, 16.414], [4.856, 0.214, 16.498], [9.735, 3.874, 18.264], [2.691, 1.138, 18.242], [2.46, 8.084, 16.492], [1.269, 9.315, 16.442], [6.275, 0.54, 15.648], [6.305, 3.906, 16.328], [8.931, 8.713, 15.866], [9.922, 1.159, 18.187], [4.498, 5.537, 14.395]]}, "structure_after_r2SCAN": {"cell_angstrom": [10.5, 10.5, 29.0], "elements": "O O Si O Si O Si O O O O Si O Si O O Si O O O O O O Si O O O O Si O O O Si Si Si O O Si O O Si O Si O O Si Si O O Si O Si Si O Si Si O O O O O O O O O O O Si O O Si Si Hf O O Hf O Hf Hf O O O O O O Hf O Hf O O O O O Hf Hf O Hf Hf O O Hf Hf O O Hf Hf Hf O O Hf O Hf O O O O O O Hf Hf O O O Hf O Hf O O O O O O O O O O O O Hf O O O Hf Hf O O O V O O Ag O Ag O O O O V O V V Ag O Ag", "tags": "11100011000100101010111111001111011110100100110001010000101110011011010122222211221222221121222212211121121121211122221212121121112111112112112111111111111111111111", "positions_angstrom": [[7.02, 2.667, 10.253], [3.348, 5.706, 9.756], [0.07, 5.53, 11.728], [10.055, 2.446, 8.872], [4.059, 4.326, 5.922], [10.076, 6.903, 7.714], [2.435, 6.695, 10.62], [5.431, 2.869, 17.86], [9.13, 8.247, 5.835], [6.52, 6.773, 7.677], [8.006, 0.011, 5.767], [4.395, 8.822, 10.417], [5.602, 4.932, 5.856], [1.937, 6.441, 5.614], [1.348, 7.41, 9.642], [5.473, 0.71, 6.504], [6.452, 5.406, 11.913], [7.048, 4.171, 7.909], [7.32, 6.767, 12.168], [9.766, 10.467, 7.62], [8.985, 0.37, 10.062], [5.578, 7.965, 9.801], [3.684, 9.542, 9.148], [3.064, 0.537, 9.212], [4.796, 3.607, 9.333], [9.788, 6.929, 11.554], [3.003, 5.303, 5.076], [2.064, 6.485, 7.239], [8.999, 0.166, 11.655], [7.048, 3.959, 12.52], [1.992, 3.526, 9.229], [4.979, 5.676, 12.468], [3.913, 1.186, 6.348], [8.376, 7.674, 11.329], [6.382, 3.9, 9.387], [4.875, 9.912, 11.508], [1.656, 5.918, 11.791], [9.46, 9.825, 6.13], [6.574, 5.228, 10.292], [7.665, 1.368, 7.962], [1.809, 9.397, 5.871], [8.077, 7.804, 9.723], [6.841, 5.403, 6.853], [6.835, 9.361, 7.88], [8.433, 9.177, 11.973], [0.536, 3.258, 9.899], [6.793, 7.977, 8.736], [0.389, 10.054, 5.346], [3.007, 0.001, 5.639], [4.29, 0.917, 11.707], [3.948, 2.685, 5.63], [3.392, 4.307, 8.966], [1.074, 7.456, 8.074], [0.328, 6.162, 5.309], [9.141, 1.09, 8.636], [9.542, 6.713, 6.187], [2.761, 0.886, 12.364], [3.537, 4.511, 7.403], [3.997, 1.411, 10.198], [5.44, 1.87, 12.321], [10.318, 4.629, 10.385], [3.166, 1.264, 7.794], [1.465, 8.93, 7.434], [0.843, 2.482, 11.294], [3.359, 7.873, 11.231], [2.218, 7.992, 5.109], [0.064, 0.212, 12.174], [6.918, 2.457, 11.875], [8.254, 5.712, 6.074], [1.626, 0.419, 9.976], [6.946, 0.243, 7.01], [1.348, 0.963, 11.508], [8.98, 7.85, 23.282], [1.976, 1.353, 21.713], [7.225, 3.757, 23.709], [7.229, -0.057, 22.194], [8.974, 1.355, 21.71], [3.727, -0.057, 22.197], [3.63, 4.26, 18.257], [7.318, 0.217, 20.032], [1.976, 6.601, 21.697], [0.228, 8.995, 23.714], [7.215, 7.977, 19.863], [7.231, 8.999, 23.715], [8.978, 4.074, 21.894], [5.479, 7.852, 23.286], [5.477, 9.328, 21.905], [0.23, 5.189, 22.177], [7.148, 2.78, 19.77], [3.759, 2.78, 19.689], [3.725, 8.998, 23.72], [0.283, 8.01, 19.734], [8.983, 6.601, 21.694], [1.978, 2.606, 23.295], [5.477, 2.61, 23.29], [7.226, 1.313, 23.666], [1.952, 1.645, 19.558], [8.976, 2.607, 23.292], [8.979, 9.328, 21.898], [5.486, 8.262, 18.095], [3.805, 9.515, 18.377], [7.286, 4.291, 18.362], [3.729, 1.311, 23.67], [0.962, 6.102, 15.21], [5.472, 6.875, 19.581], [0.228, -0.058, 22.192], [8.973, 1.593, 19.589], [0.297, 5.451, 19.947], [0.228, 6.553, 23.653], [8.978, 6.896, 19.575], [0.228, 3.751, 23.71], [0.139, 4.174, 18.271], [5.458, 5.399, 18.182], [3.728, 8.003, 19.871], [5.478, 4.074, 21.889], [7.231, 6.559, 23.648], [5.473, 1.354, 21.71], [1.98, 4.071, 21.896], [2.005, 6.867, 19.593], [7.229, 5.192, 22.175], [1.935, 5.742, 17.768], [3.729, 3.756, 23.711], [7.264, 5.478, 20.038], [1.978, 7.85, 23.285], [0.197, 2.747, 19.782], [7.2, 9.43, 18.378], [0.224, 1.308, 23.667], [3.576, 5.438, 19.953], [2.995, 7.621, 15.447], [1.92, 3.134, 18.039], [5.48, 6.604, 21.696], [5.44, 9.596, 14.062], [8.82, 6.04, 15.077], [5.662, 1.596, 15.336], [0.186, 0.214, 20.027], [-0.187, 3.867, 16.038], [3.732, 6.558, 23.648], [4.039, 4.02, 16.086], [5.47, 1.618, 19.656], [1.978, 9.326, 21.901], [8.932, 8.319, 18.084], [3.726, 0.254, 20.051], [3.728, 5.19, 22.176], [0.238, 9.453, 18.288], [6.947, 3.99, 16.146], [-0.287, 4.717, 13.078], [2.144, 8.226, 17.989], [-0.374, 5.105, 14.839], [5.54, 0.287, 18.205], [8.94, 5.534, 18.082], [4.493, 7.63, 13.638], [8.071, 1.366, 12.3], [-0.85, 1.692, 16.195], [7.018, 9.614, 16.246], [4.092, -0.653, 16.313], [8.918, 3.024, 18.088], [1.948, 0.242, 18.122], [1.704, 7.306, 16.351], [0.459, 8.526, 16.265], [5.54, -0.25, 15.546], [5.542, 3.104, 16.146], [8.603, 8.113, 15.616], [9.112, 0.318, 17.957], [4.298, 4.879, 14.24]]}, "run_times": ["melt and quench of 2 cells with the learned potential PET-MAD, 64 runs (164 atoms): 2,254 to 5,257 s each on 4 vCPUs (AMD EPYC, Intel Xeon).", "r²SCAN relaxation, 126 runs (164 atoms): 85 to 1,202 s each on 16 vCPUs (AMD EPYC, Intel Xeon).", "HSE06 single point, 4 runs (164 atoms): 884 to 1,703 s each on 16 vCPUs (Intel Xeon)."]}